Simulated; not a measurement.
{"formula": "Cs3Pu3SbSe8", "space_group": "R-3m", "property": "Bader charges", "method": {"name": "r²SCAN+rVV10, with Bader's analysis of the density", "program": "our DFT code", "known_error": "In our tests on over 100 crystals, our DFT code's and VASP's mean charges of an element differed by 0.01 e in the median, and by about 0.3 e at most, in perchlorates, where our DFT code's match a calculation with all the electrons."}, "notes": ["Sites are numbered by element in the order of the structure's list, and are given only where an element's atoms differ by 0.05 e or more.", "A Bader charge is not an oxidation state: in a salt it's usually smaller, and in an alloy it also counts how the atoms share the space.", "Our own script averages the atoms' charges, and gives any maximum of the density on a bond between two like atoms of a non-metal or metalloid to those atoms.", "Electrons between the atoms, as in an electride, count as an atom's unless the density has a maximum there.", "The values leave out spin–orbit coupling.", "The remaining notes are on the crystal's structure and ground state.", "A partly filled 5f shell has several states in r²SCAN, and a calculation can end in one that is up to 0.1 eV per atom above the lowest, with another gap and another ranking of the magnetic orders.", "r²SCAN+rVV10 can give a metal moments that are too large, or that the real one lacks, and can choose the wrong order."], "caution": "The crystal's structure or ground state is in some doubt; see the notes after the results.", "structure": {"cell": {"a": 8.489, "c": 25.097}, "sites": [["Cs", "9d", 0.5, 0, 0.5], ["Pu", "9e", 0.5, 0, 0], ["Sb", "3a", 0, 0, 0], ["Se", "6c", 0, 0, 0.2709], ["Se", "18h", 0.167, 0.833, 0.6059]], "relaxed_in": "r²SCAN+rVV10", "starting_structure": "a calculated one from the Alexandria database"}, "values": {"mean_charges_e": {"Cs": 0.79, "Pu": 1.79, "Sb": 1.07, "Se": -1.1}, "charges_of_unlike_sites_e": {"Se1": -1.21, "Se2": -1.07}, "mean_basin_volumes_Å3": {"Cs": 38.6, "Pu": 21.3, "Sb": 22.3, "Se": 37.3}}, "ground_state": {"method": "r²SCAN+rVV10", "program": "our DFT code", "energy_above_hull_meV_per_atom": 16, "magnetic_order": "ferromagnetic", "kind_of_order_is_decided_in_this_method": false}, "notes_on_the_results": {"notes": ["The basins leave out 4% of the cell, where the density is under 0.001 electrons per bohr³.", "The remaining notes are on the crystal's structure and ground state.", "The ground state's moments on plutonium are the spins alone, without the orbital moments that spin–orbit coupling brings. The real moments on plutonium, and their order, may be quite different, or they may vanish.", "The magnetic order is undecided, since the lowest states are too close to rank with confidence.", "The ground state's Fermi level lies less than 0.1 eV below a gap of about 0.4 eV, with 1 hole between them for every 15 atoms. r²SCAN puts the filled 5f levels of plutonium too high and the empty ones too low, which can close a gap, and then makes its magnetic order unreliable."]}, "run_times": {"this_property": ["Our DFT code, r²SCAN+rVV10 single point with Bader charges (15 atoms, 200 k-points, spin-polarised): 2.3 min on 16 vCPUs (Intel Xeon)."]}}